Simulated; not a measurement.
{"formula": "C12H8CdN8S2", "space_group": "P-1", "property": "band gap", "method": {"name": "HSE06, without phonons or spin–orbit coupling, but for the values that name the coupling", "program": "dft"}, "notes": ["Coordinates of k are in the reciprocal axes of the conventional cell."], "values": {"band_gap_eV": 4.26, "gap_type": "indirect, but nearly direct", "valence_top_at": "zone-boundary point k = (0.5, 0, −0.5)", "conduction_bottom_at": "zone-boundary point k = (−0.5, 0.5, 0.5)", "least_direct_gap_eV": 4.29, "least_direct_gap_at": "zone-boundary point k = (0.5, 0, −0.5)", "band_gap_with_spin_orbit_eV": 4.26}, "structure": {"cell": {"a": 5.491, "b": 7.176, "c": 9.363, "alpha": 94.81, "beta": 102.77, "gamma": 94.49}, "sites": [["Cd", "1a", 0, 0, 0], ["C", "2i", 0.0624, 0.796, 0.4357], ["C", "2i", 0.252, 0.1771, 0.7438], ["C", "2i", 0.3076, 0.3817, 0.4044], ["C", "2i", 0.3489, 0.3765, 0.5558], ["C", "2i", 0.4376, 0.7729, 0.9123], ["C", "2i", 0.459, 0.5065, 0.3486], ["N", "2i", 0.0513, 0.088, 0.7701], ["N", "2i", 0.1499, 0.8949, 0.3439], ["N", "2i", 0.1899, 0.2541, 0.6148], ["N", "2i", 0.3837, 0.1413, 0.107], ["H", "2i", 0.1716, 0.7556, 0.5371], ["H", "2i", 0.1632, 0.2872, 0.3294], ["H", "2i", 0.4407, 0.1859, 0.81], ["H", "2i", 0.4276, 0.5108, 0.2307], ["S", "2i", 0.1883, 0.6554, 0.9389]], "relaxed_in": "r²SCAN+rVV10", "starting_structure": "a measured one from the Crystallography Open Database"}, "ground_state": {"method": "r²SCAN+rVV10", "program": "dft", "energy_above_hull_meV_per_atom": 263, "band_gap_eV": 3.43, "magnetic_order": "none"}, "notes_on_the_results": {"notes": ["Spin–orbit coupling doesn't change the gap in r²SCAN on this structure, and so is taken not to change HSE06's."], "on_the_method": {"known_error": "In our tests on crystals other than halides to which it gave 4 to 6 eV, HSE06 missed 14 measured band gaps by 0.4 eV on average, nearly always too narrow, and 28 edges of absorption by as much, either way."}}, "run_times": {"this_property": ["HSE06 single point with band energies (31 atoms, 16 k-points, bands at 4 k-points): 25 s on 16 vCPUs (AMD EPYC).", "r²SCAN single point, 2 runs (31 atoms): 7 s (30 k-points) and 14 s (112 k-points) on 16 vCPUs (AMD EPYC).", "r²SCAN single point with band energies, 3 runs (31 atoms, 30 k-points): from 8 s (bands at 30 k-points) to 21 s (bands at 132 k-points) on 16 vCPUs (AMD EPYC), summing to 38 s.", "r²SCAN+SOC single point with band energies (31 atoms, 30 k-points, with a search for the band edges over many further k-points): 19 s on 16 vCPUs (AMD EPYC).", "Together these used 27 vCPU-minutes.", "Of these, the runs added for a study of the band edges with spin–orbit coupling (methods run: r²SCAN, r²SCAN+SOC) used 21 vCPU-minutes.", "A calculation may also rest on runs that weren't added for it."]}}